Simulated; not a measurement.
{"title": "HI breaking the Ge–Ge chain bond of (*Ge)(*GeH)GeI₂, on Ge(110), with one H on each top Ge atom (after 1 HI)", "sort": "cleavage of a chain bond", "process": "chemical etching, by neutral molecules or atoms in a vacuum, with no ions, light or solvent", "equation": "(*Ge)(*GeH)GeI₂ + HI(g) → (*Ge)GeI₃ + *GeH₂", "notation": "A star marks an atom that is bound to the rest of the solid, a dot a dangling bond, and (g) one molecule or atom in the gas.", "surface": "Ge(110), with one H on each top Ge atom. On the reacting Ge atom, I took the place of H. The surface had already been through (*Ge)(*GeH)₂GeI + HI(g) → (*Ge)(*GeH)GeI₂ + *GeH₂. Each earlier step gave the lowest such product that a search found, whatever its barrier.", "molecules": ["HI, hydrogen iodide"], "series": [{"series": "A molecule breaks one of a surface atom's bonds (the proton's relay: none; the surface: Ge(110), with one H on each top Ge atom; the site: 1; the bond: to *GeH (a chain bond); the atom's end groups: I₂; the atom's bonds to the solid: 2; the earlier steps: 1 × HI)", "what_changes": "the etchant", "here": "HI"}, {"series": "A molecule breaks one of a surface atom's bonds (the etchant: HI; the proton's relay: none; the surface: Ge(110), with one H on each top Ge atom; the site: 1; the atom's end groups: I₂; the atom's bonds to the solid: 2; the earlier steps: 1 × HI; the kind of bond: one to the solid)", "what_changes": "the bond", "here": "to *GeH (a chain bond)"}, {"series": "A molecule breaks one of a surface atom's bonds (the etchant: HI; the proton's relay: none; the atom's end groups: I₂; the atom's bonds to the solid: 2; the earlier steps: 1 × HI; the kind of bond: one to the solid)", "what_changes": "the surface and its site, and where an atom has unlike bonds the one that breaks", "here": "Ge(110), with one H on each top Ge atom; site 1; (*Ge)(*GeH)GeI₂; bond to *GeH (a chain bond)"}, {"series": "A molecule breaks one of a surface atom's bonds (the etchant: HI; the proton's relay: none; the surface: Ge(110), with one H on each top Ge atom; the site: 1; the atom's end groups at first: I; the kind of bond: one to the solid; the earlier steps' gas: HI)", "what_changes": "the number of earlier steps on that atom, and where an atom has unlike bonds the one that breaks", "here": "1, (*Ge)(*GeH)GeI₂, bond to *GeH (a chain bond)"}, {"series": "A molecule breaks one of a surface atom's bonds (the etchant: HX; the proton's relay: none; the surface: Ge(110), with one H on each top Ge atom; the site: 1; the bond: to *GeH (a chain bond); the atom's end groups: X₂; the atom's bonds to the solid: 2; the earlier steps: 1 × HX)", "what_changes": "the halogen X", "here": "I"}], "method": {"slab": "The slab was cut from the bulk crystal, with 5 atomic layers and an H-capped back. The lowest layer and its H are held. For this record DFT relaxed all but the 24 held atoms of the slab's 86 (Ge₆₀H₂₄I₂), in a periodic cell of 12.00 by 11.31 Å at 90° (1.36 nm²) that is 27.5 Å high. The cell's sides and the held atoms' places were set beforehand, with our DFT code, another plane-wave PAW code.", "dft": "Plane-wave PAW DFT in VASP 6.6.1, with a cutoff of 500 eV, a 2×2 mesh of k-points shifted from Γ by 0.5 and 0.5 of a step, Gaussian smearing of 0.01 eV and a dipole correction. Each gas is one molecule in a box, at the same cutoff. The PAW datasets are VASP's Ge_GW, Ge_d, H_GW and I, whose projectors are applied in real space on slabs. Of an element's two, the one with the d shell as valence is for its atoms in the bonds that the search named, those that leave, those bound to N, O or F before the step, and a gas's. Structures were converged on r²SCAN+rVV10's own forces, to 0.045 eV/Å unless a doubt says otherwise, by our optimiser, in which a learned potential only chooses the next point. Each energy is then a single point from a fresh start, with its total moment held at a whole number. Where a closed shell on a slab had orbitals that polarise easily, or a narrow gap, a start with opposed moments was tried too, and a triplet if that won, if the gap was narrow or, in r²SCAN+rVV10, if one atom had filled and empty levels close together. A molecule with a small gap was tried at other total moments. Other methods began from r²SCAN+rVV10's moments, and on a slab kept an open shell's total. The lowest state is given, and that search can miss a lower one. The values in HSE06-D3(BJ), rev-vdW-DF2 and RPBE are such single points on r²SCAN+rVV10's structures, and not those methods' own minima or saddles. RPBE has no dispersion term, so can put a state that dispersion binds, as it does a large adsorbed molecule, far too high. Short launches in RPBE start each run, seed its spins, and print the charges of r²SCAN+rVV10's orbitals, which they then hold still. Their energies and forces, of which VASP can warn, aren't used. HSE06's exact exchange is on VASP's coarser grid (PRECFOCK = Fast), which by an estimate puts about 1% of such cases off by 0.02 to 0.05 eV, or over 10% of a small value.", "search": "Paths were searched with the potential PET-MAD (PET-MAD-S 1.6, learned from r²SCAN without spin), with D3(BJ) added. From 1 choice of reacting atoms it relaxed 105 poses with the bonds half made, tried to climb from 13 of them to saddles, and drove the bonds from 26 other starts, and found 2 paths, repeats included. 2 of the lowest paths were then tried in DFT. The record gives one that runs downhill from the gas if there is one, and otherwise the lowest, preferring those without side reactions. Each saddle has a negative curvature in DFT, and was followed down on both sides. A lower path, or another reaction altogether, may exist. Any barrier between the gas and the path's start wasn't searched for in DFT. Beside those counts, a second search from 31 new starts, with another learned potential, offered DFT no further path. The lowest product was also sought by a second search, from new starts.", "zero_point_terms": "They are harmonic, from the vibrations of 11 atoms at and around the reacting bonds, with all the others held. DFT's are from central differences of 0.03 Å, which soften the turning of an X–H, so that a free H₂'s or HF's reads up to about 200i cm⁻¹. "}, "known_errors": ["Where 17 saddles from the same search were set against experiments, mostly for small molecules on silicon and metals, r²SCAN+rVV10's energy from the gas was off by 0.38 eV on average (70% of their mean size), and too low in 16. Against seven measured activation energies of eliminations from silanes, halodisilanes and germanes in the gas, r²SCAN+rVV10 with zero-point terms was off by 0.18 eV on average (8%), and missed our mark on the changes between like reactions (0.28 eV off, or about 100% of their mean size). On those molecules ωB97M-V (7%) and CCSD(T) (5%) met our marks. The highest step of one atom's removal didn't predict the measured activation energies of eight whole etches of Si and SiO₂, and missed our mark. Three of those, all by halogens or their atoms, had a stage for which no path to a stable product was found, and the other five were off by 0.8 eV on average (about 80%). These checks, and any counts of repeated searches, are from calculations in our DFT code, another code. The quickest 26 of 28 steps that were searched afresh in both codes had the same sort of outcome, though in one a search found only a part of the path. Their r²SCAN+rVV10 barriers and other energies differed by a mean 0.018 eV (under 2%), and by at most 0.05 eV but for two reaction energies (0.13 and 0.28 eV), whose searches probably found different products. The other 2 weren't compared.", "In a random 44 steps with a whole barrier, a harder search from another seed moved that by a mean 0.04 eV (3%), and lowered no highest saddle by over 0.05 eV, but in two it found only a barrier 0.3 or 0.5 eV (5 or 48%) higher. Of eight with a partial or stray path, it lowered one by 1.05 eV (75% of those barriers' mean). Of 11 with no barrier, it gave a saddle in one. ", "Energies are electronic ones, extrapolated to no smearing, with no zero-point, thermal or entropy terms and no spin–orbit coupling. They hold for this slab and coverage, and the slab's size wasn't varied for this case.", "A surface that earlier steps prepared may not be in its lowest form. ", "An earlier step can leave the site far uphill, by up to 4 eV on diamond and SiC and about 1 eV on H-ended (110) faces of Si and Ge. The next step can relieve that strain, which may then be half or more of its reaction energy."], "doubts": ["Some of these results are doubtful; see the notes after them."], "reacting_bonds": {"mechanism_searched": "The reacting Ge atom gains I, and the Ge atom from which it parts gains H.", "site_and_mechanism": "directly", "bonds_to_form": ["Ge49–I87", "Ge57–H88"], "bonds_to_break": ["I87–H88", "Ge49–Ge57"]}, "outcome": "One saddle was found on the path.", "values": [{"quantity": "barrier, for a later part of the step, with further reactions", "definition": "The energy of the saddle less that of the adsorbed complex. The path itself starts 0.44 eV above the latter, and no barrier between those two was calculated. It isn't that of the equation as written, since other bonds have changed too (in the saddle, Ge45–H86 formed, and Ge45–Ge49 parted or parting).", "eV": {"r²SCAN+rVV10": 0.97, "HSE06-D3(BJ)": 1.21, "rev-vdW-DF2": 0.54, "RPBE": 0.3}}, {"quantity": "saddle's energy from the gas, for a later part of the step, with further reactions", "definition": "The energy of the saddle less that of the reactants apart. It's negative where the saddle lies below the gas's level. It isn't that of the equation as written, since other bonds have changed too (in the saddle, Ge45–H86 formed, and Ge45–Ge49 parted or parting).", "eV": {"r²SCAN+rVV10": 0.71, "HSE06-D3(BJ)": 0.84, "rev-vdW-DF2": 0.26, "RPBE": 0.39}}, {"quantity": "reverse barrier, for a part of the step, with further reactions", "definition": "The energy of the saddle less that of the path's end. It isn't that of the equation as written, since other bonds have changed too (in the saddle, Ge45–H86 formed, and Ge45–Ge49 parted or parting; in the path's end, Ge45–H86 and Ge55–I87 formed, and Ge45–Ge49 and Ge55–H86 parted).", "eV": {"r²SCAN+rVV10": 2.2, "HSE06-D3(BJ)": 2.37, "rev-vdW-DF2": 1.77, "RPBE": 1.83}}, {"quantity": "largest rise, with further reactions", "definition": "Each method's own largest rise from one state to a later one, between the reactants and the products, among the states that it calculated. In r²SCAN+rVV10 it's from the adsorbed complex to the saddle. It isn't that of the equation as written, since other bonds have changed too (in the saddle, Ge45–H86 formed, and Ge45–Ge49 parted or parting).", "eV": {"r²SCAN+rVV10": 0.97, "HSE06-D3(BJ)": 1.21, "rev-vdW-DF2": 0.54, "RPBE": 0.39}}, {"quantity": "adsorption energy"}, {"quantity": "reaction energy, with further reactions", "definition": "The energy of the path's end less that of the reactants apart. It's negative where the step releases energy. The product is the minimum in which this path ends, and may not be the lowest. It isn't that of the equation as written, since other bonds have changed too (in the path's end, Ge45–H86 and Ge55–I87 formed, and Ge45–Ge49 and Ge55–H86 parted).", "eV": {"r²SCAN+rVV10": -1.49, "HSE06-D3(BJ)": -1.52, "rev-vdW-DF2": -1.5, "RPBE": -1.44}}], "notes": ["No rate is given, since the barrier or the vibrations that were calculated don't support one."], "states": {"about": "All of these are r²SCAN+rVV10's, unless a key names another method. An atom's number is its place in the cell, and a bonded neighbour is any atom within about 1.3 times the sum of the covalent radii, which at a saddle can be a mere contact. Energies count from the surface before the step, with any arriving gas far away. An imaginary wavenumber is from DFT's curvature along a direction that the optimiser's model gave, so its size is roughly a lower limit. Stiff vibrations are the harmonic ones above 1300 cm⁻¹, of the atoms around the reacting bonds alone. A slab's gap and edges are those of the whole thin slab at its k-points, surface states and underside included, so they aren't the material's own. Those points omit Γ, so they can overstate even the slab's gap, and serve only to compare states. Where a molecule has no bound empty level, its LUMO is a state of its box. The dipole is the whole cell's, and is positive where its positive end is on top. Bader's charges are left out where their basins were doubtful, and on a slab with covalent bonds between like atoms, where their signs can mislead. Hirshfeld's are on another scale, and are usually several times smaller. ", "in_order": [{"state": "the surface before the step", "is": "a minimum", "lengths_Å": {"Ge49–Ge57": 2.49}, "stiff_vibrations_per_cm": [2051, 2139], "bonded_neighbours_Å": {"Ge49": "Ge57 2.49, Ge45 2.68, I85 2.61, I84 2.68", "Ge57": "H80 1.54, Ge51 2.44, Ge49 2.49, Ge40 2.49"}, "hirshfeld_charges_e": {"Ge49": 0.14, "Ge57": 0.07}, "gap_eV": {"r²SCAN+rVV10": 1.09, "HSE06-D3(BJ)": 1.46}, "band_edges_from_the_vacuum_eV": {"r²SCAN+rVV10": {"highest_filled": -5.39, "lowest_empty": -4.3}, "HSE06-D3(BJ)": {"highest_filled": -5.58, "lowest_empty": -4.13}}, "dipole_e_Å": -0.36}, {"state": "the arriving gas", "is": "a molecule of HI", "lengths_Å": {"I87–H88": 1.61}, "stiff_vibrations_per_cm": [2345], "bonded_neighbours_Å": {"I87": "H88 1.61", "H88": "I87 1.61"}, "hirshfeld_charges_e": {"I87": -0.04, "H88": 0.04}, "homo_lumo_gap_eV": {"r²SCAN+rVV10": 5.61, "HSE06-D3(BJ)": 6.2}}, {"state": "the adsorbed complex", "is": "a minimum off the path, the lowest that was found with the gas whole, which may lie at another site", "energy_eV": -0.26, "lengths_Å": {"I87–H88": 1.63, "H88–I84": 2.77, "I87–H80": 3.14}, "stiff_vibrations_per_cm": [2065, 2102, 2139], "bonded_neighbours_Å": {"H80": "Ge57 1.54", "I84": "Ge49 2.73", "I87": "H88 1.63", "H88": "I87 1.63"}, "hirshfeld_charges_e": {"H80": -0.06, "I84": -0.06, "I87": -0.03, "H88": 0.01}, "gap_eV": {"r²SCAN+rVV10": 1.11, "HSE06-D3(BJ)": 1.48}, "dipole_e_Å": -0.47}, {"state": "the path's start", "is": "a minimum", "energy_eV": 0.18, "lengths_Å": {"Ge49–I87": 4.72, "Ge57–H88": 3.64, "I87–H88": 1.65, "Ge49–Ge57": 2.63}, "other_bonds_since_the_reactants": "Ge45–Ge49 parted"}, {"state": "the saddle", "is": "a saddle", "energy_eV": 0.71, "lengths_Å": {"Ge49–I87": 4.01, "Ge57–H88": 1.78, "I87–H88": 1.93, "Ge49–Ge57": 3.34}, "angles_deg": {"H88–I87–Ge49": 44, "Ge57–Ge49–I87": 59, "I87–H88–Ge57": 160, "Ge49–Ge57–H88": 61}, "stiff_vibrations_per_cm": [1978, 2078], "bonded_neighbours_Å": {"Ge49": "I84 2.57, I85 2.60", "Ge57": "H80 1.56, H88 1.78, Ge51 2.47, Ge40 2.49", "I87": "H88 1.93", "H88": "Ge57 1.78, I87 1.93"}, "hirshfeld_charges_e": {"Ge49": 0.21, "Ge57": 0.03, "I87": -0.14, "H88": -0.04}, "gap_eV": {"r²SCAN+rVV10": 0.65, "HSE06-D3(BJ)": 0.92}, "dipole_e_Å": -0.93, "other_bonds_since_the_reactants": "Ge45–H86 formed, and Ge45–Ge49 parted"}, {"state": "the path's end", "is": "a minimum", "energy_eV": -1.49, "lengths_Å": {"Ge49–I87": 3.14, "Ge57–H88": 1.52, "I87–H88": 3.44, "Ge49–Ge57": 4.71}, "stiff_vibrations_per_cm": [2084, 2090, 2143], "bonded_neighbours_Å": {"Ge49": "I85 2.59, I84 2.61, I87 3.14", "Ge57": "H88 1.52, H80 1.54, Ge51 2.42, Ge40 2.44", "I87": "Ge55 2.60, Ge49 3.14", "H88": "Ge57 1.52"}, "hirshfeld_charges_e": {"Ge49": 0.19, "Ge57": 0.1, "I87": 0.04, "H88": -0.07}, "gap_eV": {"r²SCAN+rVV10": 2.0, "HSE06-D3(BJ)": 2.39}, "dipole_e_Å": -0.63, "other_bonds_since_the_reactants": "Ge45–H86 and Ge55–I87 formed, and Ge45–Ge49 and Ge55–H86 parted"}]}, "structures": {"about": "Positions in Å of the reacting groups and the atoms that hold them, with the vacuum along +z. The minima and saddles are r²SCAN+rVV10's. The slab is periodic in its plane, so two bonded atoms may be printed a cell apart.", "the path's start": "Ge40 8.00 4.11 13.37; Ge49 7.20 0.63 16.67; Ge51 10.12 1.48 15.22; Ge55 4.17 2.57 14.98; Ge57 8.07 2.84 15.55; H80 8.60 3.99 16.45; I84 8.64 1.27 18.82; I85 4.87 0.59 17.92; I87 6.09 4.57 19.03; H88 7.06 3.24 19.02", "the saddle": "Ge40 8.04 4.15 13.35; Ge49 7.16 0.32 17.15; Ge51 10.10 1.42 15.23; Ge55 4.23 2.46 14.97; Ge57 8.27 3.04 15.56; H80 9.21 4.15 16.12; I84 8.79 0.32 19.14; I85 4.90 -0.06 18.38; I87 6.19 4.00 18.40; H88 7.08 3.24 16.87", "the path's end": "Ge40 8.00 4.24 13.26; Ge49 4.79 0.61 17.62; Ge51 9.96 1.40 15.23; Ge55 3.85 2.78 15.08; Ge57 8.16 3.01 15.37; H80 8.57 4.04 16.43; I84 7.18 0.65 18.67; I85 3.30 -0.13 19.60; I87 4.13 3.68 17.51; H88 6.82 2.41 15.78"}, "notes_on_the_results": {"doubts": ["The path's start lies 0.44 eV above the adsorbed complex. No path up to it was converged, so a higher saddle may lie there.", "By the path's start, Ge45–Ge49 parted too. The equation doesn't show that, and the energies include it.", "By the path's end, Ge45–H86 and Ge55–I87 formed, and Ge55–H86 parted too. The equation doesn't show that, and the energies include it.", "Another proposed path, which might be lower, came to nothing in DFT. It reacted in another way first.", "By the path's start Ge49 and I84 have already moved by over 1 Å, with Ge45–Ge49 parted. No saddle was located for that, and one may lie higher."]}, "run_times": ["r²SCAN+rVV10 relaxation in VASP, with the learned potential PET-MAD choosing the steps, 8 runs (84 to 88 atoms): 409 to 3,647 s each on 32 vCPUs (AMD EPYC, Intel Xeon).", "r²SCAN+rVV10 single point in VASP, after a rough start in RPBE, 11 runs (84 to 88 atoms): 251 to 2,602 s each on 32 vCPUs (AMD EPYC, Intel Xeon).", "search for the lowest product with the learned potential PET-MAD and D3(BJ), 2 runs (86 to 88 atoms): 158 to 172 s each on 16 vCPUs (AMD EPYC, Intel Xeon).", "r²SCAN+rVV10 relaxation of a molecule in VASP, with the learned potential PET-MAD choosing the steps (2 atoms): 52 s on 8 vCPUs (AMD EPYC).", "r²SCAN+rVV10 single point of a molecule in VASP, after a rough start in RPBE (2 atoms): 125 s on 8 vCPUs (AMD EPYC).", "relaxations with the learned potential PET-MAD and D3(BJ) (86 atoms): 137 s on 8 vCPUs (Intel Xeon).", "search for the step's paths with the learned potential PET-MAD and D3(BJ) (88 atoms): 3,794 s on 16 vCPUs (AMD EPYC).", "starts for a second search with the learned potential PET-MAD and D3(BJ) (88 atoms): 233 s on 8 vCPUs (AMD EPYC).", "searches for saddles and their ends with a learned potential, and not DFT (88 atoms): 148 s on one shared H100.", "r²SCAN+rVV10 search for saddles and their ends in VASP, with the learned potential PET-MAD choosing the steps (88 atoms): 12,534 s on 32 vCPUs (AMD EPYC).", "first guesses at the step's saddles with the learned potential PET-MAD and D3(BJ) (88 atoms): 310 s on 16 vCPUs (AMD EPYC).", "relaxations with a learned potential, and not DFT (88 atoms): 41 s on one shared H100.", "rev-vdW-DF2 single point of a molecule in VASP, after a rough start in RPBE (2 atoms): 33 s on 8 vCPUs (AMD EPYC).", "RPBE single point of a molecule in VASP, after a rough start in RPBE (2 atoms): 17 s on 8 vCPUs (AMD EPYC).", "HSE06-D3(BJ) single point of a molecule in VASP, after a rough start in RPBE (2 atoms): 26 s on 8 vCPUs (AMD EPYC).", "rev-vdW-DF2 single point in VASP, after a rough start in RPBE, 4 runs (86 to 88 atoms): 761 to 1,058 s each on 16 vCPUs (AMD EPYC, Intel Xeon).", "RPBE single point in VASP, after a rough start in RPBE, 4 runs (86 to 88 atoms): 580 to 811 s each on 16 vCPUs (AMD EPYC, Intel Xeon).", "HSE06-D3(BJ) single point in VASP, after a rough start in RPBE, 4 runs (86 to 88 atoms): 803 to 12,487 s each on 32 vCPUs (AMD EPYC, Intel Xeon).", "r²SCAN+rVV10 force constants by finite differences in VASP, 4 runs (86 to 88 atoms): 5,251 to 10,083 s each on 32 vCPUs (AMD EPYC, Intel Xeon).", "r²SCAN+rVV10 force constants by finite differences in VASP (2 atoms): 300 s on 8 vCPUs (AMD EPYC)."]}